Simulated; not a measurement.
{"formula": "C4H6N8S2", "space_group": "P2_1/c", "property": "Bader charges", "method": {"name": "r²SCAN+rVV10, with Bader's analysis of the density", "program": "our DFT code", "known_error": "In our tests on over 100 crystals, our DFT code's and VASP's mean charges of an element differed by 0.01 e in the median, and by about 0.3 e at most, in perchlorates, where our DFT code's match a calculation with all the electrons."}, "notes": ["Sites are numbered by element in the order of the structure's list, and are given only where an element's atoms differ by 0.05 e or more.", "A Bader charge is not an oxidation state: in a salt it's usually smaller, and in an alloy it also counts how the atoms share the space.", "Our own script averages the atoms' charges, and gives any maximum of the density on a bond between two like atoms of a non-metal or metalloid to those atoms.", "The remaining notes are on the crystal's structure and ground state.", "In a crystal of molecules, the gap in r²SCAN+rVV10 was typically 35 to 45% narrower than by G₀W₀ in our tests."], "values": {"mean_charges_e": {"C": 0.61, "H": 0.1, "N": -0.43, "S": 0.22}, "charges_of_unlike_sites_e": {"C1": 0.93, "C2": 0.91, "C3": 0.28, "C4": 0.3, "N1": -0.07, "N2": -0.1, "N3": -0.7, "N4": -0.84, "N5": -0.1, "N6": -0.69, "N7": -0.09, "N8": -0.87, "S1": 0.25, "S2": 0.19}, "mean_basin_volumes_Å3": {"C": 8.3, "H": 6.0, "N": 12.4, "S": 24.3}}, "structure": {"cell": {"a": 6.236, "b": 8.211, "c": 17.214, "beta": 99.94}, "sites": [["C", "4e", 0.07, 0.1833, 0.3277], ["C", "4e", 0.1444, 0.2085, 0.0291], ["C", "4e", 0.3225, 0.6194, 0.1656], ["C", "4e", 0.3964, 0.066, 0.1387], ["H", "4e", 0.2846, 0.6222, 0.1014], ["H", "4e", 0.3669, 0.0138, 0.1939], ["H", "4e", 0.3371, 0.4939, 0.1867], ["H", "4e", 0.4703, 0.5238, 0.6048], ["H", "4e", 0.4708, 0.6869, 0.1872], ["H", "4e", 0.4957, 0.671, 0.3499], ["N", "4e", 0.0027, 0.5654, 0.3876], ["N", "4e", 0.0097, 0.1541, 0.7306], ["N", "4e", 0.0691, 0.7152, 0.494], ["N", "4e", 0.146, 0.699, 0.1955], ["N", "4e", 0.1536, 0.6257, 0.4405], ["N", "4e", 0.1696, 0.225, 0.7815], ["N", "4e", 0.1806, 0.6995, 0.7569], ["N", "4e", 0.188, 0.117, 0.0947], ["S", "4e", 0.1821, 0.0514, 0.4037], ["S", "4e", 0.3509, 0.2102, 0.4842]], "relaxed_in": "r²SCAN+rVV10", "starting_structure": "a measured one from the Crystallography Open Database"}, "ground_state": {"method": "r²SCAN+rVV10", "program": "our DFT code", "energy_above_hull_meV_per_atom": 337, "magnetic_order": "none"}, "notes_on_the_results": {"notes": ["The remaining notes are on the crystal's structure and ground state.", "Its volume ends 7% smaller and its cell's c ends 7% shorter than in the measured structure from which it began. The calculation leaves out thermal and zero-point expansion."]}, "run_times": {"this_property": ["Our DFT code, r²SCAN+rVV10 single point with Bader charges (80 atoms, 48 k-points): 86 s on 16 vCPUs (Intel Xeon)."]}}